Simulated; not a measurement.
{"formula": "CoFe2PaO6", "space_group": "Pc", "property": "relaxed structure and formation energy", "method": {"name": "r²SCAN+U (U = 2.3 eV on Co and 2.5 eV on Fe)", "program": "dft", "known_error": "On oxides and halides with a U in our tests, it missed measured formation enthalpies by 0.03 eV per atom and volumes by 1% on average."}, "notes": ["DFT took every step of the relaxation. No distortion of lower symmetry was looked for, except any that an order of spins or orbitals brings, so the crystal may be unstable against one.", "The values with spin–orbit coupling rest on a further run, with no atom moved and the spins started along c. All the others leave it out. With Pa to Cm we haven't tested the coupling's effect on the formation energy against measurement, and it can differ much between functionals and between programs.", "The hull is built from a list of measured and predicted phases of these elements, in the same method. Most of those were relaxed by a learned potential and then loosely by DFT, which in a few left the potential's cell as it was.", "The energies of the metals with a U, and of O₂, F₂ and Cl₂, each have a shift that is fitted to measured formation enthalpies.", "A label such as Fe1 counts that element's sites, in the structure's order.", "Our list of phases has no other structure of this formula, so none was compared.", "Few compounds of Pa have been made, so a missing competing phase is likelier than usual.", "Protactinium has no stable isotope, so this crystal is radioactive.", "In our tests on oxides, the gap in r²SCAN with a U missed measured ones by 0.5 eV on average, and was about as often too wide as too narrow.", "r²SCAN+U can choose the wrong magnetic order, or give one to a crystal that really has none.", "With a U, an order of the d orbitals can distort a crystal far more than it really does."], "caution": "Some of these results are doubtful; see the notes after them.", "values": {"formation_energy_eV_per_atom": -2.275, "energy_above_hull_meV_per_atom": 97, "band_gap_eV": 1.34, "gap_is_direct": false, "least_direct_gap_eV": 1.87, "density_g_per_cm3": 7.36, "volume_Å3_per_atom": 11.23, "magnetic_order": "ferrimagnetic", "kind_of_order_is_decided_in_this_method": true, "net_moment_μB_per_formula_unit": 2.0, "formation_energy_with_spin_orbit_eV_per_atom": -2.285, "band_gap_with_spin_orbit_eV": 1.33, "dimensions_of_bonding": 3, "is_polar": true, "nearest_neighbours_Å": {"Fe–O": 2.0, "Co–O": 2.04, "Pa–O": 2.15}, "neighbours": {"Co": "6 O at 2.04 to 2.26 Å", "Fe1": "6 O at 2.00 to 2.09 Å [FeO₆ octahedron, angles 82 to 104°]", "Fe2": "6 O at 2.01 to 2.27 Å [FeO₆ octahedron, uneven bonds, angles 80 to 108°]", "Pa": "7 O (6 at 2.15 to 2.38 and 1 at 2.89 Å) [1 more O at 3.05 Å]", "O1, O2, O3, O5 and O6": "2 Fe at 2.00 to 2.20 Å, 1 Pa at 2.15 to 2.24 Å and 1 Co at 2.04 to 2.26 Å", "O4": "2 Fe at 2.00 and 2.27 Å, 1 Co at 2.18 Å and 2 Pa at 2.38 and 2.89 Å"}, "shortest_distances_of_other_pairs_Å": {"Co–Fe": 2.91, "Fe–Pa": 2.95, "Co–Pa": 3.64, "Fe–Fe": 3.65}, "lowest_mixture_of_other_formulas": [{"formula": "CoFe2O4", "space_group": "Imma", "share_of_atoms": 0.438, "formation_energy_eV_per_atom": -1.6, "structure_is_from": "the Materials Project"}, {"formula": "Pa2O5", "space_group": "R-3m", "share_of_atoms": 0.35, "formation_energy_eV_per_atom": -3.954, "structure_is_from": "our own calculations"}, {"formula": "Fe3O4", "space_group": "Imma", "share_of_atoms": 0.175, "formation_energy_eV_per_atom": -1.65, "structure_is_from": "the Materials Project"}, {"formula": "Co", "share_of_atoms": 0.037}], "energy_above_that_mixture_meV_per_atom": 97}, "structure": {"cell": {"a": 5.319, "b": 5.499, "c": 9.335, "beta": 124.63}, "sites": [["Co", "2a", 0, 0.2145, 0], ["Fe", "2a", 0.2289, 0.2146, 0.7219], ["Fe", "2a", 0.7198, 0.245, 0.2187], ["Pa", "2a", 0.5032, 0.3227, 0.4915], ["O", "2a", 0.1094, 0.1694, 0.4684], ["O", "2a", 0.3196, 0.3076, 0.9538], ["O", "2a", 0.409, 0.1184, 0.2625], ["O", "2a", 0.604, 0.3842, 0.7721], ["O", "2a", 0.8271, 0.0306, 0.6213], ["O", "2a", 0.9516, 0.4803, 0.137]], "relaxed_in": "r²SCAN+U (U = 2.3 eV on Co and 2.5 eV on Fe)", "before_relaxation": {"source": "a calculated one from the Alexandria database", "space_group": "P2_1/c", "cell": {"a": 5.499, "b": 5.378, "c": 9.704, "beta": 123.41}, "sites": [["Co", "2a", 0, 0, 0], ["Fe", "4e", 0.2432, 0.033, 0.7306], ["Pa", "2d", 0.5, 0, 0.5], ["O", "4e", 0.0916, 0.1919, 0.4443], ["O", "4e", 0.2411, 0.6744, 0.4147], ["O", "4e", 0.3707, 0.0941, 0.2458]]}}, "notes_on_the_results": {"notes": ["The crystal's relaxation began in space group P2_1/c with 20 atoms in the primitive cell, and didn't keep that symmetry.", "Through its 6 O, Co shares a face with 1 Fe, edges with 2 Fe and 1 Pa, and corners with 5 Fe and 5 Pa. Through its 6 O, Fe1 shares a face with 1 Co, edges with 3 Pa, and corners with 3 Co, 6 Fe (Fe–O–Fe 129 to 140°) and 1 Pa. Through its 6 O, Fe2 shares a face with 1 Pa, edges with 2 Co and 1 Pa, and corners with 2 Co, 6 Fe (Fe–O–Fe 129 to 140°) and 2 Pa. Through its 7 O, Pa shares a face with 1 Fe, edges with 1 Co and 4 Fe, and corners with 5 Co, 3 Fe and 2 Pa.", "Started from a learned potential's guess instead, DFT relaxes the crystal into another form, which isn't clearly lower.", "The formation energy is relative to Co's fitted energy, Fe's fitted energy, tetragonal Pa and O₂'s fitted energy.", "The lowest calculated mixture of competing phases rests on the fitted energy of Co, with which that metal's compounds are usually off by 0.1 eV for each of its atoms, and seldom by over 0.3. Alloys and other metal-rich compounds of Co are left out in r²SCAN+U, and one of them might lower the mixture.", "Occupations of the d shells' natural orbitals, out of 1 for each spin, with U = 2.3 eV on Co and 2.5 eV on Fe: Co, majority 1.00 × 3, 0.99 × 2 and minority 0.99 × 2, 0.11 × 2, 0.04; Fe2, majority 1.00, 0.99 × 2, 0.98 × 2 and minority 0.94, 0.13, 0.12, 0.04 × 2; Fe1, majority 1.00 × 3, 0.99 × 2 and minority 0.27, 0.25, 0.11, 0.10 × 2.", "The electrons with a U may settle in several states, and this is the lowest that a search found in this cell. The orbitals with a U have less symmetry than the starting structure, and the atoms were free to follow.", "The band gap runs from the top of the valence bands at the zone-boundary point k = (0, 0.5, 0) in the minority spin to the bottom of the conduction bands at the zone-boundary point k = (0.5, 0.5, 0) in the other. The least direct gap within one spin lies at the zone-boundary point k = (0, 0.5, 0). Here k is in the reciprocal axes of the conventional cell."]}, "run_times": {"relaxation_and_ground_state": ["The learned potential PET-OMat, first guess at the structure, which DFT may not use (20 atoms): 13 s on 4 vCPUs (AMD EPYC).", "r²SCAN+U single point, 60 runs (20 atoms): from 26 s (36 k-points, light settings) to 4.8 min (36 k-points, spin-polarised) on 4 vCPUs (Intel Xeon), summing to 1.8 h.", "r²SCAN+U single point, 162 runs (spin-polarised): from 19 s (20 atoms, 36 k-points, light settings) to 24 min (40 atoms, 36 k-points, light settings) on 16 vCPUs (Intel Xeon), summing to 7.2 h.", "r²SCAN+U single point, 3 runs (spin-polarised): from 8.6 min (20 atoms, 360 k-points) to 24 min (40 atoms, 84 k-points) on 32 vCPUs (Intel Xeon), summing to 43 min.", "r²SCAN+U search for the lowest filling of the orbitals, 6 runs (20 atoms, 12 k-points, spin-polarised, light settings): 4.9 to 28 min each on 4 vCPUs (Intel Xeon), summing to 65 min.", "r²SCAN+U search for the lowest filling of the orbitals (40 atoms, 9 k-points, spin-polarised, light settings): 4.2 min on 16 vCPUs (Intel Xeon).", "r²SCAN+U relaxation, 27 runs (spin-polarised): from 85 s (20 atoms, 36 k-points, 2 steps) to 2.5 h (20 atoms, 72 k-points, 32 steps) on 16 vCPUs (Intel Xeon), summing to 13 h.", "r²SCAN+U relaxation, 8 runs (spin-polarised): from 7.2 min (20 atoms, 90 k-points, 2 steps) to 1.7 h (40 atoms, 45 k-points, 21 steps) on 32 vCPUs (Intel Xeon), summing to 4.7 h.", "r²SCAN+U relaxation, with its SCF unconverged, 17 runs (spin-polarised): from 2.8 min (20 atoms, 75 k-points) to 67 min (20 atoms, 72 k-points, 25 steps) on 16 vCPUs (Intel Xeon), summing to 5.2 h.", "r²SCAN+U relaxation, unconverged, 2 runs (spin-polarised, 40 steps): 2.5 h (20 atoms, 72 k-points) and 3.9 h (40 atoms, 18 k-points) on 16 vCPUs (Intel Xeon).", "r²SCAN+U single point, with its SCF unconverged, 2 runs (spin-polarised): 8.0 min (20 atoms, 360 k-points) and 46 min (40 atoms, 84 k-points) on 16 vCPUs (Intel Xeon).", "r²SCAN+U single point with band energies, 3 runs (20 atoms, spin-polarised): from 89 s (36 k-points, bands at 18 k-points) to 4.5 min (200 k-points, bands at 99 k-points) on 16 vCPUs (Intel Xeon), summing to 8.4 min.", "r²SCAN+U+SOC single point with band energies (20 atoms, 36 k-points, bands at 18 k-points): 3.8 min on 16 vCPUs (Intel Xeon).", "Together these used 712 vCPU-hours."]}}